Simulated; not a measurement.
{"formula": "NbBr3F6", "space_group": "P-1", "property": "refractive index and optical absorption", "method": {"name": "r²SCAN+rVV10 by independent particles, moved to HSE06's gap, without excitons, local fields, phonons or spin–orbit coupling", "program": "dft", "known_error": "In our tests on three crystals of molecules or rare-gas atoms the refractive index was 6 to 9% too high, partly because their relaxed cells are denser than the measured ones."}, "notes": ["The onsets rest on HSE06's gap, which is too narrow in such crystals, and leave out excitons, which lower a real edge and so take back much of that error, or reverse it. In our two tests, that gap lay 0.3 and 0.4 eV above the measured edge of absorption.", "Coordinates of k are in the reciprocal axes of the conventional cell."], "caution": "The crystal's structure or ground state is in some doubt; see the notes after the results.", "structure": {"cell": {"a": 5.392, "b": 7.736, "c": 10.036, "alpha": 82.18, "beta": 82.44, "gamma": 77.52}, "sites": [["Nb", "2i", 0.0616, 0.2295, 0.2003], ["Br", "2i", 0.3216, 0.1988, 0.7728], ["Br", "2i", 0.3478, 0.2288, 0.5391], ["Br", "2i", 0.4066, 0.631, 0.177], ["F", "2i", 0.034, -0.0006, 0.2854], ["F", "2i", 0.1226, 0.4607, 0.1182], ["F", "2i", 0.1444, 0.654, 0.6589], ["F", "2i", 0.2185, 0.7579, 0.8945], ["F", "2i", 0.2833, 0.1292, 0.0542], ["F", "2i", 0.3553, 0.2117, 0.2996]], "relaxed_in": "r²SCAN+rVV10", "starting_structure": "a guess, made by putting other elements into another crystal's structure, and relaxing or resizing it with learned potentials"}, "values": {"refractive_index_at_long_wavelengths": 1.79, "electronic_permittivity": 3.22, "refractive_index_at_589_nm": 1.85, "refractive_index_at_589_nm_by_polarisation": {"at 48° from b": 1.58, "at 51° from a": 1.79, "at 31° from c": 2.15}, "birefringence_at_long_wavelengths": 0.482, "birefringence_at_589_nm": 0.569, "abbe_number": 17, "onset_of_direct_absorption_at_1_per_μm_eV": 3.28, "onset_above_band_gap_eV": 0.32, "onset_of_direct_absorption_at_10_per_μm_eV": 3.86, "direct_absorption_at_589_nm_per_μm": 0, "efficiency_of_an_ideal_solar_cell_0.5_μm_thick_by_direct_absorption_percent": 2.3}, "ground_state": {"method": "r²SCAN+rVV10", "program": "dft", "energy_above_hull_meV_per_atom": 9, "magnetic_order": "none"}, "notes_on_the_results": {"notes": ["Every transition is moved up by 1.03 eV, which makes the least direct gap 3.01 eV, as in HSE06. The band gap in HSE06 is 2.96 eV, and without phonons nothing is absorbed between the two.", "The transition across r²SCAN+rVV10's least direct gap, at a point near k = (0.46, 0.2, 0.51), is forbidden or nearly so: its Kane energy 2|p|²/m is under 0.01 eV. The first transition at that point whose mean Kane energy is 1 eV or more lies 2.96 eV higher.", "Some polarisation reaches 1 per μm at 3.04 eV, and at 3.92 eV all of them do, a spread of 0.88 eV. The first polarisation lies at 48° from c and the last at 36° from b, 63° apart. In between, the strongest absorption falls back to 0.38 per μm, at 3.75 eV.", "Up to 10 eV, the mean ε₂, smoothed by 0.1 eV, has 5 peaks, of which the lowest in energy and the most prominent are 2.8 at 4.0 eV, 3.2 at 5.0 eV, 4.8 at 6.1 eV and 4.4 at 8.0 eV.", "Sunlight (AM1.5G) offers 2.1 mA/cm² above the band gap of 2.96 eV, of which a film 500 nm thick on a mirror, with no reflection at its front, absorbs 1.0 by direct transitions. With only the radiative loss of a perfect absorber with that gap, a film's efficiency would be 2.3%.", "The remaining notes are on the crystal's structure and ground state.", "In our tests on crystals of molecules, so narrow a gap in r²SCAN+rVV10 was typically 25 to 40% narrower than HSE06's."]}, "run_times": {"this_property": ["HSE06 single point with band energies (20 atoms, 30 k-points, bands at 7 k-points): 30 s on 32 vCPUs (Intel Xeon).", "r²SCAN+rVV10 single point with independent-particle optics (20 atoms, 48 k-points, 12-point k-mesh for the optics, 164 bands, k·p interpolation between the k-points): 31 s on 16 vCPUs (Intel Xeon).", "r²SCAN+rVV10 single point with independent-particle optics (20 atoms, 48 k-points, 1 k-point for the optics, 43 empty bands): 26 s on 16 vCPUs (Intel Xeon).", "Together these used 31 vCPU-minutes."]}}